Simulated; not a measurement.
{"formula": "PtAs2", "space_group": "Pa-3", "property": "the gap's shift by zero-point motion and by warming, and its slope", "method": {"name": "the gap with temperature, starting from the crystal as relaxed in r²SCAN", "program": "VASP 6.6.1; our DFT code; the learned potential PET-OMAD; the learned potential PET-MAD", "settings": {"functional": "r2SCAN"}, "run_in": "r²SCAN", "in_general": "Second-order perturbation theory (Allen, Heine and Cardona, non-adiabatic) shifts the ground state's band edges by PBEsol's or r²SCAN's harmonic phonons, corrected for long polar waves. Thermal expansion comes from a learned potential, which relaxes the crystal itself, and its effect from the ground state's method. Anharmonicity, spin–orbit coupling and excitons are omitted. PBE's zero-point shifts mostly lie within 25% of measured ones (Miglio and others, 2020), and slopes are usually too gentle. A run that names no functional takes r²SCAN where the tool allows that for the crystal, and otherwise PBEsol. In our tests on 15 crystals, r²SCAN's zero-point shifts were 40% over measured ones at the median. PBEsol's shifts are ABINIT's or Quantum ESPRESSO 7.5's, with our own pseudopotentials. r²SCAN's are VASP's, from displaced supercells. Our scripts join the sums and work out α, the expansion, supercells' force constants and, outside ABINIT, the longest waves."}, "values": {"zero-point_shift_of_the_gap_with_r²SCAN's_phonons_in_meV": null, "shift_of_the_gap_at_300_K_from_the_static_crystal's_with_r²SCAN's_phonons_in_meV": null, "change_of_the_gap_with_temperature_near_300_K_with_r²SCAN's_phonons_in_meV/K": null, "change_of_the_gap_with_temperature_near_300_K_at_a_fixed_lattice_with_r²SCAN's_phonons_in_meV/K": null, "zero-point_shift_of_the_gap_at_a_fixed_lattice_with_r²SCAN's_phonons_in_meV": null, "shift_of_the_gap_at_300_K_at_a_fixed_lattice_with_r²SCAN's_phonons_in_meV": null, "band_gap_at_300_K_with_r²SCAN's_phonons_in_eV": null, "Fröhlich_coupling_α_of_the_more_strongly_coupled_carrier_with_r²SCAN's_phonons": null}, "structure": {"cell": {"a": 6.009}, "sites": [["Pt", "4a", 0, 0, 0], ["As", "8c", 0.384, 0.384, 0.384]], "relaxed_in": "r²SCAN", "starting_structure": "a measured one from the Crystallography Open Database"}, "notes_on_the_results": {"notes": ["The gap with temperature, by the non-adiabatic theory of Allen, Heine and Cardona in VASP, with r²SCAN's electrons and harmonic phonons in the ground state's own cell: no result. The long polar waves need the crystal's Born charges, which couldn't be had. The response to a field didn't converge with the k-points."]}, "run_times": {"this_calculation": ["Our DFT code, r²SCAN single point, 8 runs (12 atoms): from 8 s (5×5×5 k-mesh) to 17 s (250 k-points) on 4 vCPUs (AMD EPYC), summing to 2.0 min.", "Our DFT code, r²SCAN DFPT permittivity and Born charges with their ground state, 2 runs (12 atoms): 2.8 min (5×5×5 k-mesh, 10×10×10 k-mesh for the field's response in a reduced basis) and 2.9 min (432 k-points, 432-point k-mesh for the field's response in a reduced basis) on 16 vCPUs (AMD EPYC).", "The learned potential PET-OMAD, relaxation, and quasi-harmonic phonons in supercells (12-atom unit cell): 92 s on 4 vCPUs (AMD EPYC).", "Our DFT code, r²SCAN single point with band energies, 7 runs (12 atoms, 5×5×5 k-mesh, bands at 32 k-points): 18 to 25 s each on 4 vCPUs (AMD EPYC), summing to 2.5 min.", "The learned potential PET-MAD, relaxation, and quasi-harmonic phonons in supercells (12-atom unit cell): 92 s on 4 vCPUs (AMD EPYC).", "Together these used 2.0 vCPU-hours."]}}